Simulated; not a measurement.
{"formula": "Hg3ZrS2Cl6", "space_group": "P-3m1", "property": "band gap", "method": {"name": "HSE06, without phonons or spin–orbit coupling, but for the values that name the coupling", "program": "dft", "known_error": "In our tests on 150 semiconductors to which it gave 1 to 4 eV, HSE06 missed the measured gap by 0.3 eV on average, and was up to about 1 eV too narrow in ionic ones."}, "notes": ["The change that spin–orbit coupling makes to the gap is from HSE06 made self-consistent with it."], "values": {"band_gap_eV": 3.93, "gap_type": "indirect", "valence_top_at": "A", "conduction_bottom_at": "L", "least_direct_gap_eV": 4.13, "least_direct_gap_at": "Γ", "band_gap_with_spin_orbit_eV": 3.9, "least_direct_gap_with_spin_orbit_eV": 4.1}, "structure": {"cell": {"a": 7.435, "c": 6.943}, "sites": [["Hg", "3e", 0.5, 0, 0], ["Zr", "1b", 0, 0, 0.5], ["S", "2d", "1/3", "2/3", 0.1578], ["Cl", "6i", 0.1581, 0.8419, 0.7013]], "relaxed_in": "r²SCAN+rVV10", "starting_structure": "a calculated one from the Alexandria database"}, "ground_state": {"method": "r²SCAN+rVV10", "program": "dft", "energy_above_hull_meV_per_atom": 12, "band_gap_eV": 3.15, "band_gap_with_spin_orbit_eV": 3.12, "magnetic_order": "none"}, "notes_on_the_results": {"notes": ["The remaining notes are on the crystal's structure and ground state.", "The crystal lies 12 meV per atom above another structure of this formula, a measured one (COD 1534936) in space group P2_1/c."]}, "run_times": {"this_property": ["HSE06 single point with band energies, 2 runs (12 atoms, 18 k-points): 13 s (bands at 1 k-point) and 20 s (bands at 3 k-points) on 16 vCPUs (Intel Xeon).", "HSE06+SOC single point with band energies (12 atoms, 18 k-points, bands at 1 k-point): 68 s on 16 vCPUs (Intel Xeon).", "Together these used 27 vCPU-minutes."]}}